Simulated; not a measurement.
{"compound": "Mo(C11H19N2)2(NtBu)O", "formula": "C26H47MoN5O", "g_per_mol": 541.6, "ligands_with_charges_guessed_from_their_bond_lengths": {"C11H19N2": "CC(C)(C)c1cc(C(C)(C)C)[n-]n1, bound by 2 N", "NtBu": "CC(C)(C)[N-2], bound by 1 N", "O": "[O-2], bound by 1 O"}, "crystal": "The start is a measured structure (at 95 K, T. Arumuganathan et al., 2012, doi:10.1021/ic201308g; COD 4327733). As it's used here, it's in P-1 and is made of molecules, with 2 C26H47MoN5O in a primitive cell.", "method": "Plane-wave PAW DFT in VASP 6.6.1, at 520 eV, without spin–orbit coupling. rev-vdW-DF2 relaxed the crystal, with its cell and in its starting symmetry unless a mode at Γ proved clearly unstable, and the free molecule. r²SCAN-D4, r²SCAN+rVV10 and, in all but the dearest crystals, PBE0-D4 are single points on those structures. The compound is taken to stay this crystal and to evaporate whole: melting, other crystal forms, the loss of a ligand and decomposition weren't calculated, so a value doesn't show that it can be sublimed. Each molecule is in a cube that keeps it over 9 Å from its images, with a dipole correction. The crystal's k-mesh is 2×2×2 for its energies, in a primitive cell of 9.6×12.2×14.1 Å, and repeats over at least 10.5 Å for its relaxation. PBE0's exact exchange is cut off at 7 Å in both phases. No larger or smaller molecule was tried in the vapour. Its vibrations weren't calculated, so it has no vapour pressure, and the crystal's stability is untested.", "known_errors": ["In a check against measurements, rev-vdW-DF2 met our marks for enthalpies and temperatures, but missed our mark for changes between like compounds. They're mostly halides, carbonyls, cyclopentadienyls and β-diketonates, with no amide or alkoxide. Some vibrations, single points and gases' shapes were redone after its first scores.", "On 69 measured crystals the enthalpy's mean error was 13% in rev-vdW-DF2, 13% in r²SCAN-D4, 19% in r²SCAN+rVV10 and 11% in PBE0-D4, with biases of +8%, +3%, +17% and +3%. Part of that is the measurements', as two of one compound differ by 13% on average, in the 39 that have several. In rev-vdW-DF2 the change between 92 like pairs was off by 14 kJ/mol (81% of its mean size), with the right sign in 40 of the 53 changes of 10 kJ/mol or more.", "On 29, the kelvins at which a measured pressure is reached were off by 8%, 12%, 8% and 12%, in that order of methods, and the pressures by a mean 1.0, 1.6, 1.0 and 1.7 powers of ten. For the 16 metal-organics, hypothetical packings included, log10 of the calculated pressure over the measured one averaged +1.2, +1.9, +0.1 and +2.4, and 9 M(acac)3's entropies of sublimation were 12 to 20% too high, which r²SCAN+rVV10's high enthalpies offset.", "Hypothetical packings were off by 24% in 25 enthalpies and 15% in 6 temperatures, in rev-vdW-DF2. The worst temperature, ZrBr4's, was off by -44%.", "A second DFT program, our DFT code, repeated 44 early crystals' static energies on the same structures. It differed by a mean 1.5% in r²SCAN+rVV10, but was always lower in rev-vdW-DF2: by 4 to 7% for compounds with carbon, and by up to 18% for halides.", "In small crystals, 680 eV (six tested) or finer grids (five) moved the static energies by 0.6% at most. Another 3 Å on the least vacuum and the mesh's least repeat (eleven) moved them by up to 0.3%, or 2% in SbI3. A larger cell for the vibrations moved six crystals' entropies by up to 1.6%, and their lowest optical modes by up to 7%, but in 39 whose first cell had forces of over 0.04 eV/Å it moved the entropy by up to 6%, and in 17 of those a low mode by 10 to 58%. ", "For a random 30 early molecules of over 35 atoms, a longer search of the gas's shapes, from another seed, gained at most 0.6 kJ/mol (0.3% of the static energy). "], "spin": {"net_unpaired_electrons": "0", "about": "No other spin of the crystal's own molecule was calculated."}, "sublimation": [{"change": "Mo(C11H19N2)2(NtBu)O, crystal → Mo(C11H19N2)2(NtBu)O, gas", "static_energy_kJ_per_mol": {"rev-vdW-DF2": 158.7, "r²SCAN-D4": 138.7, "r²SCAN+rVV10": 163.6, "PBE0-D4": 132.8, "range": "30.8 kJ/mol, 21% of their mean size"}, "enthalpy_at_298_K_kJ_per_mol_guessed_as_2RT_less": {"rev-vdW-DF2": 153.7, "r²SCAN-D4": 133.7, "r²SCAN+rVV10": 158.7, "PBE0-D4": 127.9, "range": "30.8 kJ/mol, 21% of their mean size"}}], "parts_of_the_first_static_energy_kJ_per_mol": {"parting_the_rigid_molecules_in_rev-vdW-DF2": 171.0, "their_relaxing_in_the_gas_in_rev-vdW-DF2": -12.3, "the_D4_term_of_r²SCAN-D4": 104.0, "the_D4_term_of_PBE0-D4": 163.2}, "in_rev-vdW-DF2": {"mean_bonds_Å": {"measured": {"Mo–O": 1.706, "Mo–N": 2.105}, "relaxed_crystal": {"Mo–O": 1.72, "Mo–N": 2.109}, "gas": {"Mo–O": 1.714, "Mo–N": 2.089}}, "crystal": {"density_g_per_cm3": 1.275, "short_contacts_between_molecules_Å": {"C···H": 2.65, "N···H": 2.55, "H···H": 2.17}, "space_group": "P-1", "hall_symbol": "-P 1", "cell_Å_and_degrees": [9.579, 12.152, 14.076, 64.934, 73.036, 77.168], "fractional_sites": "Mo 0.9553 0.6555 0.6901; O 0.0891 0.6721 0.7406; N 0.0492 0.6266 0.5750; N 0.8350 0.8209 0.6340; N 0.7844 0.8235 0.7352; N 0.8860 0.4886 0.8016; N 0.7632 0.5546 0.7648; C 0.6701 0.9831 0.6186; C 0.7073 0.3696 0.8819; C 0.7661 0.9167 0.5614; C 0.6851 0.9218 0.7268; C 0.8553 0.3750 0.8731; C 0.6524 0.4846 0.8132; C 0.1416 0.6320 0.3921; C 0.2912 0.6943 0.4790; C 0.2483 0.4745 0.5470; C 0.7504 0.8312 0.4331; C 0.9605 0.9490 0.3927; C 0.7092 0.0584 0.3846; C 0.5614 0.8400 0.9201; C 0.7221 0.0089 0.8480; C 0.4772 0.0511 0.8003; C 0.8913 0.1722 0.0209; C 0.0803 0.2328 0.8469; C 0.0467 0.3376 0.9744; C 0.3959 0.5448 0.8975; C 0.4407 0.4386 0.7713; C 0.4969 0.6553 0.7016; C 0.1816 0.6081 0.4978; C 0.7960 0.9384 0.4438; C 0.6113 0.9557 0.8230; C 0.9677 0.2800 0.9287; C 0.4986 0.5305 0.7953; H 0.5978 0.0654 0.5861; H 0.6460 0.2920 0.9332; H 0.0740 0.5632 0.4036; H 0.2420 0.6270 0.3306; H 0.0811 0.7235 0.3614; H 0.2480 0.7905 0.4409; H 0.3954 0.6754 0.4258; H 0.3140 0.6805 0.5558; H 0.2813 0.4577 0.6210; H 0.3462 0.4558 0.4889; H 0.1691 0.4112 0.5660; H 0.8101 0.7441 0.4769; H 0.7750 0.8439 0.3477; H 0.6317 0.8244 0.4663; H 0.9833 0.9609 0.3077; H 0.9935 0.0287 0.3953; H 0.0284 0.8668 0.4349; H 0.5897 0.0573 0.4166; H 0.7319 0.0744 0.2986; H 0.7431 0.1364 0.3894; H 0.4799 0.8030 0.9037; H 0.5110 0.8613 0.9924; H 0.6546 0.7685 0.9367; H 0.6727 0.0287 0.9212; H 0.7552 0.0948 0.7811; H 0.8215 0.9435 0.8608; H 0.5084 0.1365 0.7320; H 0.4239 0.0741 0.8714; H 0.3955 0.0161 0.7822; H 0.8103 0.2023 0.0815; H 0.9735 0.1027 0.0613; H 0.8349 0.1279 0.9908; H 0.0257 0.1911 0.8134; H 0.1631 0.1629 0.8864; H 0.1376 0.3077 0.7797; H 0.1005 0.4165 0.9104; H 0.9693 0.3685 0.0357; H 0.1313 0.2695 0.0131; H 0.3901 0.4571 0.9676; H 0.2841 0.5803 0.8835; H 0.4341 0.6094 0.9177; H 0.5068 0.4292 0.6960; H 0.3263 0.4711 0.7628; H 0.4420 0.3472 0.8368; H 0.5370 0.7231 0.7171; H 0.3835 0.6882 0.6914; H 0.5670 0.6496 0.6259"}, "gas": {"Mo(C11H19N2)2(NtBu)O": {"search": "The learned potential OrbMol-v2 relaxed 48 shaken starts, with any groups turned, and no other isomer tried. DFT relaxed the shape that it has in the crystal's start, and the potential's lowest. They ended within 0.3 kJ/mol.", "ligand_atoms_at_bonding_distance": "Mo has 5 N and 1 O", "dipole_D": 2.28, "structure_Å": "Mo -0.702 0.921 -0.163; O -1.166 2.206 0.870; N -1.521 1.212 -1.676; N -1.427 -0.809 0.608; N -0.426 -0.686 1.542; N 1.279 1.353 -0.528; N 1.232 0.037 -0.912; C -1.377 -2.708 1.733; C 3.337 0.562 -0.370; C -2.015 -2.035 0.693; C -0.377 -1.827 2.230; C 2.540 1.694 -0.166; C 2.471 -0.467 -0.810; C -3.070 0.944 -3.533; C -3.347 2.812 -1.845; C -1.387 2.823 -3.443; C -2.543 -2.571 -1.675; C -4.246 -1.411 -0.221; C -3.675 -3.822 0.185; C 1.669 -0.934 3.349; C -0.181 -1.970 4.699; C 1.263 -3.413 3.231; C 4.385 3.269 0.406; C 2.195 4.145 -0.464; C 2.322 3.137 1.838; C 3.838 -2.474 -0.242; C 3.336 -1.903 -2.638; C 1.503 -2.744 -1.138; C -2.342 1.941 -2.616; C -3.117 -2.460 -0.246; C 0.596 -2.032 3.367; C 2.865 3.056 0.395; C 2.782 -1.893 -1.198; H -1.604 -3.708 2.089; H 4.409 0.491 -0.214; H -2.345 0.309 -4.063; H -3.673 1.488 -4.276; H -3.740 0.296 -2.949; H -4.039 2.182 -1.265; H -3.936 3.424 -2.546; H -2.822 3.478 -1.144; H -0.864 3.538 -2.790; H -1.957 3.383 -4.199; H -0.635 2.202 -3.953; H -2.114 -1.613 -2.005; H -3.339 -2.859 -2.381; H -1.751 -3.335 -1.716; H -5.052 -1.706 -0.912; H -4.672 -1.319 0.791; H -3.874 -0.422 -0.524; H -2.895 -4.600 0.158; H -4.481 -4.129 -0.499; H -4.089 -3.781 1.204; H 2.224 -0.932 2.397; H 2.384 -1.097 4.171; H 1.218 0.063 3.471; H 0.505 -2.124 5.548; H -0.960 -2.748 4.740; H -0.668 -0.991 4.818; H 0.520 -4.225 3.265; H 1.975 -3.572 4.057; H 1.813 -3.496 2.281; H 4.889 2.525 1.044; H 4.619 4.267 0.806; H 4.806 3.197 -0.609; H 2.550 4.099 -1.506; H 2.432 5.142 -0.060; H 1.101 4.026 -0.467; H 1.231 2.998 1.859; H 2.782 2.360 2.470; H 2.556 4.122 2.275; H 4.781 -1.907 -0.290; H 4.059 -3.518 -0.514; H 3.483 -2.456 0.800; H 2.595 -1.489 -3.340; H 3.573 -2.933 -2.949; H 4.253 -1.298 -2.712; H 1.065 -2.738 -0.127; H 1.734 -3.786 -1.412; H 0.743 -2.362 -1.835"}}}, "run_times": ["r²SCAN single point on a molecule, to choose its spin, in VASP (80 atoms): 93 s on 32 vCPUs (AMD EPYC).", "rev-vdW-DF2 relaxation of a crystal and its cell in VASP (160 atoms): 2,066 s on 16 vCPUs (AMD EPYC).", "single points on a crystal, up to r²SCAN+rVV10, in VASP (160 atoms): 1,440 s on 16 vCPUs (AMD EPYC).", "single points on a crystal, up to PBE0, in VASP (160 atoms): 10,041 s on 32 vCPUs (AMD EPYC).", "rev-vdW-DF2 single point on a molecule in its crystal's shape, in VASP (80 atoms): 563 s on 32 vCPUs (AMD EPYC).", "a search of a molecule's shapes, with the learned potential OrbMol-v2 (80 atoms): 486 s on 8 vCPUs (Intel Xeon).", "rev-vdW-DF2 relaxation of a molecule in VASP, 2 runs (80 atoms): 2,163 to 3,174 s each on 32 vCPUs (AMD EPYC).", "single points on a molecule, up to r²SCAN+rVV10, in VASP (80 atoms): 632 s on 32 vCPUs (AMD EPYC).", "single points on a molecule, up to PBE0, in VASP (80 atoms): 704 s on 32 vCPUs (AMD EPYC)."]}